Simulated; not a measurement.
{"formula": "AgAlSe2", "space_group": "I-42d", "property": "relaxed structure and ground state", "method": {"name": "rVV10", "program": "VASP 6.6.1", "in_general": "The crystal is relaxed with density functional theory in VASP, a plane-wave PAW code, using rVV10, a nonlocal van der Waals functional, with spin. DFT starts from a learned potential's guess (PET-MAD or PET-OMat) where that lies near the starting structure, and from the starting structure too where the guess goes far. A few collinear magnetic orders are tried wherever a moment survives, and the relaxation keeps the starting symmetry unless such an order lowers it. All this is at 0 K, for perfectly ordered crystals, without zero-point energy, spin–orbit coupling or a Hubbard U. VASP gives the energies, forces and stresses, and our own optimiser moves the atoms and the cell, with the stress corrected for the finite cutoff."}, "values": {"volume_Å3_per_atom": 25.59, "density_g_per_cm3": 4.75, "formation_energy_eV_per_atom": -0.589, "band_gap_eV": 0.87, "least_direct_gap_eV": 0.87, "magnetic_order": "none"}, "structure": {"cell": {"a": 6.071, "c": 11.108}, "sites": [["Ag", "4a", 0, 0, 0], ["Al", "4b", 0, 0, 0.5], ["Se", "8d", 0.2859, 0.25, 0.125]], "relaxed_in": "rVV10", "starting_structure": "a measured one from the Crystallography Open Database", "before_relaxation": {"space_group": "I-42d", "cell": {"a": 5.956, "c": 10.75}, "sites": [["Ag", "4a", 0, 0, 0], ["Al", "4b", 0, 0, 0.5], ["Se", "8d", 0.27, 0.25, 0.125]]}}, "measured": ["Measured at an unlisted temperature: a = 5.956 Å and c = 10.750 Å (Hahn et al., Zeitschrift für anorganische und allgemeine Chemie, 1953; COD 1509160). The relaxed volume is 7.4% larger. In the measured cell, the relaxed fractional coordinates put every atom within 0.10 Å of its measured place."], "notes_on_the_results": {"notes": ["Relaxed AgAlSe₂: space group I-42d, 8 atoms in the primitive cell, 25.59 Å³ per atom, 4.75 g/cm³", "Neighbours: Ag has 4 Se at 2.69 Å [AgSe₄ tetrahedron, angles 105 to 118°]. Al has 4 Se at 2.43 Å [AlSe₄ tetrahedron]. Se has 2 Al at 2.43 Å (115° apart) and 2 Ag at 2.69 Å.", "Formation energy: −0.589 eV per atom, from fcc Ag (space group Fm-3m), fcc Al (space group Fm-3m) and trigonal Se (space group P3_121).", "Magnetism: no moments survive from a start with parallel spins.", "Band gap (rVV10): 0.87 eV, direct, at Γ."]}, "run_times": {"this_calculation": ["VASP, rVV10 single point, 3 runs (8 atoms): from 22 s (3×3×3 k-mesh, spin-polarised, light settings) to 51 s (128 k-points) on 16 vCPUs, summing to 1.8 min.", "The learned potential PET-OMat, finite-difference Hessian to precondition DFT's relaxation (8 atoms): 13 s on 4 vCPUs (Intel Xeon).", "VASP, rVV10 relaxation (8 atoms, 75 k-points, 3 steps): 1.8 min on 16 vCPUs (AMD EPYC).", "VASP, rVV10 single point with band energies (8 atoms, 5×5×5 k-mesh, bands at 73 k-points): 92 s on 16 vCPUs (AMD EPYC).", "Together these used 82 vCPU-minutes."]}}